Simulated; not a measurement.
{"formula": "CaAsF5", "space_group": "P2_1/c", "property": "band gap", "method": {"name": "HSE06, without phonons or spin–orbit coupling, but for the values that name the coupling", "program": "dft"}, "notes": ["Coordinates of k are in the reciprocal axes of the conventional cell."], "caution": "The crystal's structure or ground state is in some doubt; see the notes after the results.", "structure": {"cell": {"a": 4.338, "b": 11.532, "c": 8.265, "beta": 104.35}, "sites": [["Ca", "4e", 0.0941, 0.2604, 0.4483], ["As", "4e", 0.428, 0.0032, 0.7694], ["F", "4e", 0.1641, 0.1904, 0.2106], ["F", "4e", 0.2056, 0.5894, 0.1054], ["F", "4e", 0.4096, 0.6557, 0.56], ["F", "4e", 0.06, 0.0574, 0.8003], ["F", "4e", 0.4321, 0.1073, 0.6138]], "relaxed_in": "r²SCAN", "starting_structure": "a calculated one from the Alexandria database"}, "values": {"band_gap_eV": 6.68, "gap_type": "direct", "valence_top_at": "zone-boundary point k = (0.5, 0, 0)", "conduction_bottom_at": "zone-boundary point k = (0.5, 0, 0)", "least_direct_gap_eV": 6.68, "band_gap_with_spin_orbit_eV": 6.67}, "ground_state": {"method": "r²SCAN", "program": "dft", "energy_above_hull_meV_per_atom": 95, "band_gap_eV": 5.54, "magnetic_order": "none"}, "notes_on_the_results": {"notes": ["The gap with spin–orbit coupling is HSE06's, less the 0.01 eV that the coupling takes from the gap in r²SCAN on this structure.", "The remaining notes are on the crystal's structure and ground state.", "The crystal's relaxation moved far from the starting structure.", "Another structure of this formula, one built by analogy with a form of CaSbF₅, in space group P2_1/c too but with its atoms arranged differently, lies 24 meV per atom below the crystal."], "on_the_method": {"known_error": "In our tests on 19 halides to which it gave over 6 eV, HSE06 was 2 eV narrower than the measured gap on average."}}, "run_times": {"this_property": ["HSE06 single point with band energies (28 atoms, 20 k-points, bands at 6 k-points): 40 s on 16 vCPUs (Intel Xeon).", "r²SCAN+SOC single point with band energies (28 atoms, 24 k-points, with a search for the band edges over many further k-points): 42 s on 16 vCPUs (Intel Xeon).", "Together these used 22 vCPU-minutes.", "Of these, the runs added for a study of the band edges with spin–orbit coupling (methods run: r²SCAN+SOC) used 11 vCPU-minutes.", "A calculation may also rest on runs that weren't added for it."]}}